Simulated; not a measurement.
{"material": "amorphous Si₈₅Sr₁₅ oxynitride with 52% N", "nominal_atomic_percent": {"N": 30.93, "O": 28.55, "Si": 34.44, "Sr": 6.08}, "how_its_cells_were_made": "The learned potential PET-MAD-S 1.6 cooled 6 melts of about 99 atoms (starting temperature 3800 to 4200 K) at 84 to 93 K/ps, with its pressure corrected to DFT's, to 45% of their starting temperature, and then to 300 K in a few ps. VASP, in r²SCAN+rVV10 without spin, then relaxed each glass's atoms and volume at 0 K. Springs kept the hot anions from pairing. So fast a quench leaves more disorder than a real glass has, and the composition may really crystallise or unmix.", "cells": 6, "density": {"method": "The volume that VASP's r²SCAN+rVV10 gave after the learned potential's quench.", "known_error": "It was 4% from the measured density (root mean square) in 45 oxide glasses and dense films.", "g_per_cm3": 3.04}, "thermal_conductivity": {"method": "Calculated by the harmonic theory of Allen and Feldman, in r²SCAN+rVV10 without spin, by our plane-wave PAW DFT code. That relaxed each cell's atoms again at its volume, to 0.003 eV/Å, and found its force constants by perturbation theory, at 500 eV and Γ. They were interpolated to 4×4×4 wavevectors, with the long-ranged forces of the Born charges. A mode's diffusivity sums its couplings to the others by the heat flux, and we gave that sum's delta function a Gaussian's standard deviation of 1.5 to 1.7 meV, which is four spacings of the lower half of the modes. The modes have Bose–Einstein statistics, and the structure is frozen at every temperature. Anharmonicity, the long free paths of sound waves, any electrons' heat and a film's interfaces are left out.", "known_error": "It usually reads low, and it failed its check on films. For about 55 bulk oxide glasses at room temperature, it gave a median 0.8 of the measured value, and 0.65 to 1.1 for eight in ten. About a quarter of those were measured as diffusivities, which we multiplied by our own heat capacities. For 19 oxide and nitride films the median was 0.8 too, but that range was 0.5 to 1.6, and it predicted the changes between one laboratory's films no better than assuming none. In–Zn and In–Ga–Zn oxides read 0.45 to 0.75, and no oxide of Hf or Zr could be checked. Other temperatures are nearly unchecked, and the cold values can be much lower still, as Si₃N₄'s was at 100 K.", "numerical_tests": "In tests on three to fourteen oxide cells each, other k-points, a higher cutoff or HSE06 moved the value at 300 K by under 2%. Twice the atoms moved Al₂O₃'s by 2%, and SiO₂'s by −1 ± 8%. VASP's force constants, with our own sum, agreed within 3% in two cells.", "at_300_k_w_per_m_k": 0.896, "its_standard_error_over_the_cells": 0.02, "by_cell_at_300_k_w_per_m_k": {"1": 0.891, "2": 0.925, "3": 0.905, "4": 0.975, "5": 0.803, "6": 0.879}, "thermal_diffusivity_at_300_k_mm2_per_s": 0.473, "by_temperature_w_per_m_k": {"100 K": 0.375, "150 K": 0.565, "200 K": 0.707, "250 K": 0.815, "300 K": 0.896, "400 K": 1.01, "500 K": 1.08, "600 K": 1.12}}, "minimum_thermal_conductivity": {"method": "Cahill and Pohl's formula, for comparison, with the speeds of sound from Voigt's averages of VASP's r²SCAN+rVV10 elastic constants. For those a learned potential proposed how the ions follow a strain.", "known_error": "For about 75 oxides and nitrides, the value at 300 K was a median 1.0 times the measured one, and 0.7 to 1.6 for eight in ten. Such cells' Young's moduli average about a fifth under the measured ones, so the speeds are probably a tenth low.", "longitudinal_and_transverse_speeds_km_per_s": [7.05, 4.01], "at_300_k_w_per_m_k": 1.2, "at_high_temperature_w_per_m_k": 1.5}, "thermodynamics": {"method": "Our harmonic sums over the same r²SCAN+rVV10 modes of our DFT code, at constant volume.", "known_error": "They weren't checked against measurements. They leave out anharmonicity, expansion, the glass transition and the configurational entropy.", "heat_capacity_j_per_g_k": {"100 K": 0.205, "150 K": 0.333, "200 K": 0.445, "250 K": 0.542, "300 K": 0.623, "400 K": 0.745, "500 K": 0.826, "600 K": 0.88}, "vibrational_entropy_at_300_k_j_per_k_and_mole_of_atoms": 13.5, "zero_point_energy_mev_per_atom": 102.0}, "vibrations": {"method": "Our sums over the same harmonic r²SCAN+rVV10 modes and Allen–Feldman diffusivities of our DFT code, with the cells pooled. A participation ratio is 1 where all atoms share a mode's energy equally.", "known_error": "They weren't checked against measurements. In four cells of various glasses, VASP's wavenumbers agreed within about 5 cm⁻¹ (root mean square). So small a cell describes the lowest band poorly, and overstates a localised mode's participation ratio.", "columns": ["per cent of the modes", "their mean diffusivity in mm²/s", "per cent of the conductivity at 300 K", "their mean participation ratio at Γ", "per cent of the infrared intensity at Γ, by the Born charges of every cell"], "by_wavenumber_per_cm": {"0 to 100": [5.0, 0.683, 12.0, 0.09, 0.5], "100 to 200": [10.9, 0.616, 22.7, 0.33, 1.4], "200 to 300": [11.7, 0.573, 21.1, 0.47, 1.4], "300 to 400": [12.7, 0.504, 18.0, 0.47, 3.3], "400 to 500": [11.6, 0.427, 12.1, 0.45, 7.0], "500 to 600": [7.1, 0.322, 4.7, 0.39, 4.7], "600 to 700": [6.9, 0.284, 3.3, 0.33, 5.4], "700 to 800": [7.7, 0.21, 2.2, 0.29, 9.5], "800 to 900": [7.3, 0.175, 1.3, 0.21, 21.3], "900 to 1000": [7.6, 0.207, 1.3, 0.19, 23.2], "1000 to 1100": [6.6, 0.241, 0.9, 0.18, 14.5], "1100 to 1200": [3.7, 0.227, 0.4, 0.11, 5.8], "1200 to 1300": [0.9, 0.056, 0.0, 0.03, 1.1], "1300 to 1400": [0.3, 0.046, 0.0, 0.02, 0.9]}}, "dielectric_response": {"method": "Perturbation theory in r²SCAN+rVV10 by our DFT code, on a shifted 2×2×2 mesh, with the ions' part from the harmonic modes at Γ. One soft mode can dominate that part in a cell, so these are medians over every cell.", "known_error": "These weren't themselves checked against measurements. In 356 oxide cells both constants were a median 2% above those of a method in VASP, whose static constant erred by about 25% against measured oxides. That one was 1.6 to 1.8 times too high for five of nine films with much La or Zr, and only 0.4 to 0.6 of the four highest measured constants, those of Nb₂O₅, SrTa₂O₆, LaLuO₃ and a bismuth borate.", "electronic_dielectric_constant": 3.18, "static_dielectric_constant": 8.17, "mean_born_charges_e": {"N": -2.21, "O": -1.9, "Si": 3.11, "Sr": 2.54}}, "run_times": ["r²SCAN+rVV10 relaxation, perturbation theory with a field and Allen–Feldman sums in our DFT code, 6 runs (96 to 104 atoms): 350 to 492 s each on 16 vCPUs (AMD EPYC)."]}